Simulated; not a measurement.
{"title": "Selective deposition: Ru(tmm)(CO)₃ [tricarbonyl(trimethylenemethane)ruthenium] on a layer of the inhibitor Si(nPr)Cl₃ [trichloro(propyl)silane] on bare TiN(100)", "layer": {"each_molecule_binds_by": "Si(nPr)Cl₃ → SiC₃H₇Cl₂* + Cl*", "molecules_in_the_full_cell": 3, "molecules_per_nm2": 1.7, "note": "The layer is taken as given here, whether or not it would form and last at a process's temperature."}, "notation": "A star marks what is bound to the surface, and an inhibitor's group is written as its formula in square brackets.", "series": [{"series": "Selective deposition: Ru(tmm)(CO)₃ [tricarbonyl(trimethylenemethane)ruthenium] on a layer of Si(nPr)Cl₃ [trichloro(propyl)silane] on each surface", "what_changes": "the surface"}, {"series": "Selective deposition: each precursor on a layer of Si(nPr)Cl₃ [trichloro(propyl)silane] on bare TiN(100)", "what_changes": "the precursor"}, {"series": "Selective deposition: Ru(tmm)(CO)₃ [tricarbonyl(trimethylenemethane)ruthenium] on a layer of each inhibitor on bare TiN(100)", "what_changes": "the inhibitor"}], "method": {"slab": "The slab was cut from the bulk crystal, with 4 atomic layers. The lowest 2 are held at the bulk's places. Its pattern was then repeated in a wider cell. Learned potentials proposed the layer's packing. For this record DFT relaxed all but the 80 held atoms of the slab's 202 (Ti₈₀Si₃C₉H₂₁N₈₀Cl₉), in a periodic cell of 13.36 by 13.36 Å at 90° (1.78 nm²) that is 27.5 Å high. Those atoms and that height are the full layer's.", "dft": "Plane-wave PAW DFT, with a cutoff of 540 eV (around which the plane waves fade out), a 2×2 mesh of k-points shifted from Γ by 0.5 and 0.5 of a step, Gaussian smearing of 0.2 eV and a dipole correction. Each gas is one molecule in a box, at the same cutoff. Structures were converged on r²SCAN+rVV10's own forces, to 0.05 eV/Å, or at worst 0.1, unless a doubt says otherwise, by our optimiser, in which a learned potential only chooses the next point. Each energy is then a single point with a search for lower electronic states, magnetic ones included. The values in optB88-vdW and rev-vdW-DF2 are such single points on r²SCAN+rVV10's structures, and not those methods' own minima or saddles.", "search": "The structures were proposed by the potential PET-MAD (PET-MAD-S 1.6, learned from r²SCAN without spin), with D3(BJ) added. For binding, the whole precursor was dropped on the layer from up to 26 starts, and the lowest were briefly annealed with the layer. A reaction's own start counts as bound too, unless the potential's way in to it has a hump that would hinder it. A lower start behind such a hump is noted, or listed as a reaction if it binds by over 1.8 eV. Each search's energies count from the lowest, in DFT, of a few forms of the layer alone, among them any lower one that it had itself made. These reactions were searched, unless a note says otherwise: the sort that is fastest on the clean face and up to two others, at the roomiest places that the layer leaves, and the likeliest of a few sorts of attack on the inhibitor. For each, the precursor was lowered into the layer from up to 26 starts, held with its bonds half made, and annealed. The lowest structures were climbed to saddles, or scanned along those bonds. Where the top was low, the precursor was also drawn back out by stages, to look for a higher point on its way in. DFT then converged the best path's top and its products, but didn't follow the path between them. A saddle has a negative curvature in DFT along the reacting bonds, and may have soft unstable motions besides. Where none was reached, the top is a structure that springs held, without the springs' energy, which can lie above or below the true saddle. Where the way in has a top too, the values are for the one whose free energy at 500 K is estimated to be higher, and each rate takes whichever is higher by its own method and temperature. A second learned potential also annealed some of the best structures, and its structure is used where DFT found that clearly lower. A lower pose or path, or another reaction altogether, may exist.", "warnings": "The optimiser's points go through the program's interface for dynamics, which can warn of a trajectory's energy whenever the search jumps to an unrelated structure. A real change of electronic state at a given structure shows against its single point, and is then listed as a doubt.", "states": "All of these are r²SCAN+rVV10's, unless a key names another method. An atom's number is its place in the cell, and a bonded neighbour is any atom within about 1.3 times the sum of the covalent radii, which at a saddle can be a mere contact. Energies count from the surface before the step, with any arriving gas far away. The dipole is the whole cell's, and is positive where its positive end is on top. The room above a site is the mean distance to the inhibitors' nearest heavy atom from points 1.5, 3 and 4.5 Å above it, each counted up to 6 Å. Positions are those of the precursor and the atoms that hold it, with the vacuum along +z.", "rates": "Rates are by transition-state theory, from each named method's energies on r²SCAN+rVV10's structures, with a value for each temperature. The spread is the range of the methods' logarithms. rev-vdW-DF2 and optB88-vdW are close kin, so their agreement shows little. Gases are ideal, with their translation, rigid rotation, symmetry number and spin. Estimated vibrations come from a rule of ours, which turns a gas's rigid motions into soft vibrations and is fitted to calculated ones, so their prefactors are only typical ones. On 919 calculated states, most of them outside that fit, it misses the free energy's thermal part by 12% on average (about 13-fold in a rate at 280 °C), and by far more with bulky ligands, so it's shifted to match a like calculated state where there is one. For a bulky precursor that is bonded or reacting on an insulator's layer, that shift instead comes from fits of ours to how tightly its structure is held, made on about 4,000 calculated states. With each face left out in turn, they miss those states' thermal part by 5% on average (about threefold in a rate at 250 °C). They're less sure in the most crowded states, and at a top that is no saddle. On a conductor's layer the same fits are used, and are less sure, since they were made on insulators. They're corrected there by half of their mean miss on the clean face, for that precursor or else for others. Every site is taken to cover 0.2 nm², to match the calculated one, to ignore its neighbours and to trap each molecule that strikes it while it's empty. Desorption follows from that by detailed balance. “At once” marks a constant over kT/h, about 10¹³ s⁻¹, where this theory fails and no spread is given. A reaction's rate is how fast an unreacted site is converted for good, if that were its only reaction. A product can fall back until its by-product leaves, or until a further step uses it up, which is assumed to take a second. Only the time that a site spends unreacted is counted, so a rate can exceed that step's. The rate includes the wait for a molecule, so it can't exceed the collisions, and methods that all reach that limit may still differ on the barrier. Tunnelling, other conformers and a weakly bound molecule's free gliding are left out, so the spread isn't the whole error. These are single steps on an ideal face, and not rates of growth."}, "known_errors": ["This method's transition states missed our check against measurements: r²SCAN+rVV10 put 18 of 19, mostly of small molecules on silicon and metals, lower against the gas than experiments do, and was off by 0.38 eV on average (76% of their mean size, or 3.7 decades in a rate at 250 °C), and rev-vdW-DF2 by 0.30 eV (59%). A second check judged r²SCAN+rVV10's mean errors by pass marks that we fixed beforehand. Its measurements are mostly of small molecules, and its desorptions mostly of weakly bound ones, near 200 K. The 55 free-energy barriers to desorption from metals were 22% off, mostly too high, which passes, but is no better than guessing one value for all (rev-vdW-DF2 was 30% off, mostly too low, and misses). Without Au and Ag r²SCAN+rVV10's error is 32%, which would miss. The 31 on bare oxides and graphite were 18% off, which passes (rev-vdW-DF2 was 29% off, and misses). The 20 prefactors of desorption were 1.5 decades off, mostly too high, which only just passes, but is no better than guessing one value for all. The 16 free-energy barriers to a first reaction on metals were 26% off, mostly too low, which misses (rev-vdW-DF2 was 26% off, mostly too low, and misses). The 14 free-energy barriers to a layer's decomposition on metals were 51% off, mostly too high, which misses, and is no better than guessing one value for all (rev-vdW-DF2 was 50% off, and misses). The worst was four times too high, in a perfect layer that left its fragments no free site, and 3 more layers gave no value. The 10 chances that a precursor reacts at a collision were 4.2 decades off, too high in 8, which misses, and is no better than guessing one value for all (rev-vdW-DF2 was 4.0 decades off, too high in 8, and misses). About half of those references are our estimates from the dose that saturates a face, whereas the calculation is for its best site. The 12 chances that H₂ or CH₄ reacts at a collision with a metal were 1.6 decades off, too high in 12, which passes (rev-vdW-DF2 was 1.0 decades off, too high in 10, and passes). The 43 full layers' densities were 27% off, which misses. On metals the outcome was right for 42 of 43 molecules that react on heating, and 18 of 27 that leave whole, which misses. Another 5 of its slowest cases hadn't ended. No rate was checked for a precursor of Mo, Ru or Hf, on a native oxide, or for any precursor on a layer.", "The layer is one packing in a small periodic cell, on an ideal slab, and a missing molecule repeats in every cell. A real layer has a range of gaps, and boundaries and dirt, and can spread aside to make room. A co-reactant can also change it, as by hydrolysing a silane's remaining ligands. So these numbers don't say whether a real film grows. No barrier in a layer has been checked against a measurement.", "Forty cases on layers were searched again, from another seed and with twice the effort. In r²SCAN+rVV10, 76 bound states moved by 0.06 eV on average (5% of the binding), and three were lower by 0.2 to 0.9 eV. 126 reactions' tops moved by 0.15 eV (13% of their mean distance from the gas's level): 12 were lower by 0.2 to 1.3 eV, and 14 higher by 0.2 to 1.0. So the fastest rate at 250 °C moved over a hundredfold on 17 of 75 faces. Both searches share their potentials and their rules for sites, and can miss the same path.", "Outside the rates, energies are electronic ones, extrapolated to no smearing, with no zero-point, thermal or entropy terms and no spin–orbit coupling. They hold for this slab and coverage, and the slab's size wasn't varied for this case.", "These are calculated steps on ideal slabs, and no forecast of whether or where a film grows, even where the methods agree. A rule that we built on such steps called 22 of 50 published cases of selective deposition rightly (44%), where always saying “no selectivity” gets 25."], "on_the_full_layer": {"the_layer_alone": {"room_above_the_roomiest_site_Å": 3.1, "work_function_eV": 4.23, "dipole_e_Å": -1.71}, "binding": {"value": {"quantity": "adsorption energy of the whole precursor, which is negative where it binds", "eV": {"r²SCAN+rVV10": -1.15, "optB88-vdW": -1.19, "rev-vdW-DF2": -0.89}, "agreement": "The slab's 3 methods with dispersion agree on the sign, and span 0.30 eV, or 26% of r²SCAN+rVV10's value."}, "held_by": "bonding of its O to the face's Ti", "shortest_distances_Å": {"its O to the face's Ti": 2.33}, "height_of_its_Ru_above_the_undisturbed_layer's_highest_heavy_atom_Å": -0.2, "bader_charge_of_the_bound_molecule_e": -0.04}, "reactions": [{"sort": "scission of its Ru–CO bond", "equation": "Ru(tmm)(CO)₃ → Ru(tmm)(CO)₂* + CO*"}], "not_searched": ["No attack on the inhibitor was searched, since none of the usual sorts suits it and this precursor.", "The clean face's reaction Ru(tmm)(CO)₃ → C₇H₅O₃Ru* + H*, by C–H scission, with the H going to the face's N wasn't searched here.", "The clean face's reaction Ru(tmm)(CO)₃ → RuC₇H₆O₃*, with new covalent bonds wasn't searched here."], "rates": {"celsius": [150, 250, 350], "gas_pressure_Pa": 10, "log10_collisions_with_a_site_per_second": [4.2, 4.2, 4.1], "the_whole_molecule": {"vibrations": "estimated", "entropy_of_adsorption_J_per_mol_K_at_250_C_and_1_bar": -190, "desorption": {"log10_prefactor_per_second_at_250_C": 17.9, "arrhenius_activation_energy_eV_at_250_C": {"r²SCAN+rVV10": 1.07, "rev-vdW-DF2": 0.81, "optB88-vdW": 1.12}, "log10_rate_constant_per_second": {"r²SCAN+rVV10": [5.1, 7.6, 9.2], "rev-vdW-DF2": [8.1, 10.0, 11.3], "optB88-vdW": [4.5, 7.1, 8.8], "spread": [3.6, 2.9, 2.5]}}, "log10_share_of_sites_taken_if_it_did_not_react": {"r²SCAN+rVV10": [-0.9, -3.4, -5.1], "rev-vdW-DF2": [-3.9, -5.8, -7.1], "optB88-vdW": [-0.5, -2.9, -4.7], "spread": [3.4, 2.9, 2.4]}}, "reactions": [{"equation": "Ru(tmm)(CO)₃ → Ru(tmm)(CO)₂* + CO*"}]}}, "on_the_layer_with_one_molecule_missing": {"doubts": ["Some of these results are doubtful; see the notes after them."], "the_layer_alone": {"room_above_the_roomiest_site_Å": 4.8, "work_function_eV": 4.09, "dipole_e_Å": -1.56}, "binding": {"doubts": ["Some of these results are doubtful; see the notes after them."], "value": {"quantity": "adsorption energy of the whole precursor, which is negative where it binds", "eV": {"r²SCAN+rVV10": -1.28, "optB88-vdW": -1.31, "rev-vdW-DF2": -0.99}, "agreement": "The slab's 3 methods with dispersion agree on the sign, and span 0.32 eV, or 25% of r²SCAN+rVV10's value."}, "held_by": "bonding of its O to the face's Ti", "shortest_distances_Å": {"its O to the face's Ti": 2.44}, "height_of_its_Ru_above_the_undisturbed_layer's_highest_heavy_atom_Å": -1.8, "bader_charge_of_the_bound_molecule_e": -0.07, "notes": ["optB88-vdW's values are less sure, since the program warned of the bound precursor and the layer alone (density in vacuum).", "rev-vdW-DF2's values are less sure, since the program warned of the bound precursor and the layer alone (density in vacuum)."], "notes_on_the_results": {"doubts": ["The program warned of the electronic state or energy of the bound precursor (density in vacuum)."]}}, "reactions": [{"sort": "scission of its Ru–CO bond", "equation": "Ru(tmm)(CO)₃ → Ru(tmm)(CO)₂* + CO*"}], "not_searched": ["No attack on the inhibitor was searched, since none of the usual sorts suits it and this precursor.", "The clean face's reaction Ru(tmm)(CO)₃ → C₇H₅O₃Ru* + H*, by C–H scission, with the H going to the face's N wasn't searched here.", "The clean face's reaction Ru(tmm)(CO)₃ → RuC₇H₆O₃*, with new covalent bonds wasn't searched here."], "rates": {"celsius": [150, 250, 350], "gas_pressure_Pa": 10, "log10_collisions_with_a_site_per_second": [4.2, 4.2, 4.1], "the_whole_molecule": {"vibrations": "estimated", "entropy_of_adsorption_J_per_mol_K_at_250_C_and_1_bar": -188, "desorption": {"log10_prefactor_per_second_at_250_C": 17.8, "arrhenius_activation_energy_eV_at_250_C": {"r²SCAN+rVV10": 1.2, "rev-vdW-DF2": 0.91, "optB88-vdW": 1.23}, "log10_rate_constant_per_second": {"r²SCAN+rVV10": [3.5, 6.2, 8.1], "rev-vdW-DF2": [6.9, 9.0, 10.4], "optB88-vdW": [3.1, 5.9, 7.8], "spread": [3.8, 3.1, 2.6]}}, "log10_share_of_sites_taken_if_it_did_not_react": {"r²SCAN+rVV10": [-0.1, -2.0, -3.9], "rev-vdW-DF2": [-2.6, -4.8, -6.2], "optB88-vdW": [0.0, -1.8, -3.7], "spread": [2.6, 3.0, 2.5]}}, "reactions": [{"equation": "Ru(tmm)(CO)₃ → Ru(tmm)(CO)₂* + CO*"}]}, "notes_on_the_results": {"doubts": ["The program warned of the electronic state or energy of the layer alone (density in vacuum)."]}}, "run_times": ["annealing of the layer with the learned potential PET-MAD and D3(BJ), 2 runs (188 to 202 atoms): 522 to 1,047 s each on 16 vCPUs (AMD EPYC).", "search for the precursor's poses on the layer with the learned potential PET-MAD and D3(BJ), 2 runs (205 to 219 atoms): 728 to 1,044 s each on 16 vCPUs (AMD EPYC).", "search for the precursor's reaction in the layer with the learned potential PET-MAD and D3(BJ), 2 runs (205 to 219 atoms): 4,437 to 4,469 s each on 16 vCPUs (AMD EPYC).", "r²SCAN+rVV10 relaxation of a molecule in the DFT code, with the learned potential PET-MAD choosing the steps (17 atoms): 42 s on 8 vCPUs (AMD EPYC).", "r²SCAN+rVV10 single point of a molecule in the DFT code, with a search for lower electronic states (17 atoms): 45 s on 8 vCPUs (AMD EPYC).", "r²SCAN+rVV10 relaxation, with the learned potential PET-MAD choosing the steps, 12 runs (188 to 219 atoms): 116 to 1,662 s each on 16 vCPUs (AMD EPYC, Intel Xeon).", "anneals by molecular dynamics, and relaxations with a learned potential, and not DFT, 6 runs (205 to 219 atoms): 140 to 186 s each on one shared H100.", "r²SCAN+rVV10 single point, with a search for lower electronic states, 7 runs (188 to 219 atoms): 1,192 to 4,039 s each on 16 vCPUs (AMD EPYC, Intel Xeon).", "r²SCAN+rVV10 search for a saddle in the DFT code, with the learned potential PET-MAD choosing the steps, 4 runs (205 to 219 atoms): 1,757 to 6,422 s each on 16 vCPUs (AMD EPYC, Intel Xeon).", "a run of the DFT code that needed more memory (219 atoms): 3,389 s on 16 vCPUs (Intel Xeon).", "r²SCAN+rVV10 single point, with a search for lower electronic states (219 atoms): 620 s on 32 vCPUs (AMD EPYC).", "rev-vdW-DF2 single point, with a search for lower electronic states, 8 runs (188 to 219 atoms): 301 to 1,395 s each on 16 vCPUs (AMD EPYC, Intel Xeon).", "optB88-vdW single point, with a search for lower electronic states, 8 runs (188 to 219 atoms): 533 to 3,130 s each on 16 vCPUs (AMD EPYC, Intel Xeon).", "rev-vdW-DF2 single point of a molecule in the DFT code, with a search for lower electronic states (17 atoms): 36 s on 8 vCPUs (AMD EPYC).", "optB88-vdW single point of a molecule in the DFT code, with a search for lower electronic states (17 atoms): 38 s on 8 vCPUs (AMD EPYC)."]}